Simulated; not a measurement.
{"formula": "YWN3", "space_group": "C2/c", "property": "shifts of the vibrations at Γ with pressure", "method": {"name": "harmonic modes at Γ, from force constants by perturbation theory in r²SCAN, in cells with 2% less and more volume, with the shape and atoms relaxed", "program": "The DFT code, with our own scripts for the modes and their slopes", "known_error": "In our tests on 14 insulators without moments, half of 62 measured slopes, all under 10 cm⁻¹ per GPa, were met within 0.4, and nine in ten within 1.1."}, "notes": ["A Grüneisen parameter is −d ln ν/d ln V, and a slope is that times the frequency over the bulk modulus, both at zero pressure and 0 K.", "In our tests, two codes' Grüneisen parameters differed by up to 0.15 for lines above 170 cm⁻¹, and mostly by up to 0.4 for those from 90 to 150, and none under 90 was compared. For a line near 90 cm⁻¹ that pressure softens fast, they were −5.9 and −4.4.", "Polar modes are taken at their transverse frequencies.", "The cell's angles change too, so the axes' changes needn't add up to the volume's.", "The values leave out spin–orbit coupling.", "The remaining notes are on the crystal's structure and ground state.", "The gap in r²SCAN is typically 20 to 30% too narrow, by our tests."], "caution": "The crystal's structure or ground state is in some doubt; see the notes after the results.", "structure": {"cell": {"a": 10.997, "b": 9.484, "c": 6.237, "beta": 111.24}, "sites": [["Y", "4e", 0, 0.0893, 0.25], ["Y", "4e", 0, 0.7059, 0.25], ["W", "8f", 0.2091, 0.4093, 0.2321], ["N", "8f", 0.1112, 0.1097, 0.6535], ["N", "8f", 0.133, 0.2417, 0.154], ["N", "8f", 0.143, 0.5011, 0.4436]], "relaxed_in": "r²SCAN", "starting_structure": "a calculated one from the Materials Project"}, "values": {"highest_mode_slope_cm-1_per_GPa": null, "highest_mode_gruneisen_parameter": null, "least_gruneisen_parameter_of_modes_from_50_cm-1": null, "modes": [{"frequency_cm-1": 68, "symmetry": "Bg", "allowed_in": "Raman", "gruneisen_parameter": 0.4, "slope_cm-1_per_GPa": 0.5, "kinetic_energy_and_motion": "W 66%, Y 26%"}, {"frequency_cm-1": 78, "symmetry": "Ag", "allowed_in": "Raman", "gruneisen_parameter": 0.7, "slope_cm-1_per_GPa": 1.0, "kinetic_energy_and_motion": "W 80%, N 15%"}, {"frequency_cm-1": 84, "symmetry": "Bg", "allowed_in": "Raman", "gruneisen_parameter": -2.3, "slope_cm-1_per_GPa": -3.3, "kinetic_energy_and_motion": "Y 60%, W 28%"}, {"frequency_cm-1": 89, "symmetry": "Bu", "allowed_in": "infrared", "gruneisen_parameter": null, "slope_cm-1_per_GPa": null, "kinetic_energy_and_motion": "Y 59%, W 24%, N 17%"}, {"frequency_cm-1": 109, "symmetry": "Ag", "allowed_in": "Raman", "gruneisen_parameter": 1.0, "slope_cm-1_per_GPa": 1.8, "kinetic_energy_and_motion": "W 68%, Y 20%"}, {"frequency_cm-1": 120, "symmetry": "Bg", "allowed_in": "Raman", "gruneisen_parameter": -0.2, "slope_cm-1_per_GPa": -0.4, "kinetic_energy_and_motion": "Y 53%, N 27%, W 21%"}, {"frequency_cm-1": 122, "symmetry": "Au", "allowed_in": "infrared", "gruneisen_parameter": -0.9, "slope_cm-1_per_GPa": -1.8, "kinetic_energy_and_motion": "W 43%, Y 36%, N 21%"}, {"frequency_cm-1": 125, "symmetry": "Bu", "allowed_in": "infrared", "gruneisen_parameter": -1.2, "slope_cm-1_per_GPa": -2.5, "kinetic_energy_and_motion": "W 41%, Y 37%, N 22%"}, {"frequency_cm-1": 140, "symmetry": "Ag", "allowed_in": "Raman", "gruneisen_parameter": -1.2, "slope_cm-1_per_GPa": -2.8, "kinetic_energy_and_motion": "W 46%, Y 44%"}, {"frequency_cm-1": 147, "symmetry": "Bg", "allowed_in": "Raman", "gruneisen_parameter": 0.4, "slope_cm-1_per_GPa": 0.9, "kinetic_energy_and_motion": "W 47%, Y 44%"}, {"frequency_cm-1": 164, "symmetry": "Au", "allowed_in": "infrared", "gruneisen_parameter": -0.7, "slope_cm-1_per_GPa": -1.9, "kinetic_energy_and_motion": "Y 47%, W 45%"}, {"frequency_cm-1": 168, "symmetry": "Bu", "allowed_in": "infrared", "gruneisen_parameter": 0.3, "slope_cm-1_per_GPa": 0.8, "kinetic_energy_and_motion": "Y 51%, W 36%"}, {"frequency_cm-1": 169, "symmetry": "Ag", "allowed_in": "Raman", "gruneisen_parameter": null, "slope_cm-1_per_GPa": null, "kinetic_energy_and_motion": "Y 49%, N 33%, W 18%"}, {"frequency_cm-1": 180, "symmetry": "Bg", "allowed_in": "Raman", "gruneisen_parameter": 0.34, "slope_cm-1_per_GPa": 1.1, "kinetic_energy_and_motion": "Y 74%, W 23%"}, {"frequency_cm-1": 186, "symmetry": "Bu", "allowed_in": "infrared", "gruneisen_parameter": -0.18, "slope_cm-1_per_GPa": -0.6, "kinetic_energy_and_motion": "Y 81%"}, {"frequency_cm-1": 187, "symmetry": "Ag", "allowed_in": "Raman", "gruneisen_parameter": 1.06, "slope_cm-1_per_GPa": 3.4, "kinetic_energy_and_motion": "W 45%, Y 41%"}, {"frequency_cm-1": 194, "symmetry": "Au", "allowed_in": "infrared", "gruneisen_parameter": 0.27, "slope_cm-1_per_GPa": 0.9, "kinetic_energy_and_motion": "W 63%, Y 22%"}, {"frequency_cm-1": 202, "symmetry": "Bg", "allowed_in": "Raman", "gruneisen_parameter": 0.7, "slope_cm-1_per_GPa": 2.4, "kinetic_energy_and_motion": "Y 43%, W 34%, N 23%"}, {"frequency_cm-1": 211, "symmetry": "Au", "allowed_in": "infrared", "gruneisen_parameter": 0.21, "slope_cm-1_per_GPa": 0.8, "kinetic_energy_and_motion": "Y 57%, W 32%"}, {"frequency_cm-1": 213, "symmetry": "Bu", "allowed_in": "infrared", "gruneisen_parameter": 1.15, "slope_cm-1_per_GPa": 4.2, "kinetic_energy_and_motion": "Y 59%, N 27%"}, {"frequency_cm-1": 227, "symmetry": "Bg", "allowed_in": "Raman", "gruneisen_parameter": 1.04, "slope_cm-1_per_GPa": 4.1, "kinetic_energy_and_motion": "Y 76%"}, {"frequency_cm-1": 232, "symmetry": "Bu", "allowed_in": "infrared", "gruneisen_parameter": 0.56, "slope_cm-1_per_GPa": 2.2, "kinetic_energy_and_motion": "N 47%, Y 40%"}, {"frequency_cm-1": 234, "symmetry": "Ag", "allowed_in": "Raman", "gruneisen_parameter": null, "slope_cm-1_per_GPa": null, "kinetic_energy_and_motion": "N 59%, Y 35%"}, {"frequency_cm-1": 276, "symmetry": "Bg", "allowed_in": "Raman", "gruneisen_parameter": 0.42, "slope_cm-1_per_GPa": 2.0, "kinetic_energy_and_motion": "N 70%, W 19%"}, {"frequency_cm-1": 280, "symmetry": "Bu", "allowed_in": "infrared", "gruneisen_parameter": 1.31, "slope_cm-1_per_GPa": 6.3, "kinetic_energy_and_motion": "N 90%"}, {"frequency_cm-1": 283, "symmetry": "Au", "allowed_in": "infrared", "gruneisen_parameter": 0.31, "slope_cm-1_per_GPa": 1.5, "kinetic_energy_and_motion": "N 83%"}, {"frequency_cm-1": 309, "symmetry": "Ag", "allowed_in": "Raman", "gruneisen_parameter": 0.5, "slope_cm-1_per_GPa": 2.6, "kinetic_energy_and_motion": "N 96%"}, {"frequency_cm-1": 330, "symmetry": "Bg", "allowed_in": "Raman", "gruneisen_parameter": 0.48, "slope_cm-1_per_GPa": 2.7, "kinetic_energy_and_motion": "N 90%"}, {"frequency_cm-1": 348, "symmetry": "Au", "allowed_in": "infrared", "gruneisen_parameter": 0.11, "slope_cm-1_per_GPa": 0.7, "kinetic_energy_and_motion": "N 96%"}, {"frequency_cm-1": 373, "symmetry": "Bu", "allowed_in": "infrared", "gruneisen_parameter": 0.39, "slope_cm-1_per_GPa": 2.5, "kinetic_energy_and_motion": "N 93%"}, {"frequency_cm-1": 392, "symmetry": "Bg", "allowed_in": "Raman", "gruneisen_parameter": 1.37, "slope_cm-1_per_GPa": 9.2, "kinetic_energy_and_motion": "N 92%"}, {"frequency_cm-1": 399, "symmetry": "Ag", "allowed_in": "Raman", "gruneisen_parameter": 0.63, "slope_cm-1_per_GPa": 4.3, "kinetic_energy_and_motion": "N 98%"}, {"frequency_cm-1": 406, "symmetry": "Au", "allowed_in": "infrared", "gruneisen_parameter": 1.4, "slope_cm-1_per_GPa": 9.7, "kinetic_energy_and_motion": "N 94%"}, {"frequency_cm-1": 409, "symmetry": "Bu", "allowed_in": "infrared", "gruneisen_parameter": 1.05, "slope_cm-1_per_GPa": 7.4, "kinetic_energy_and_motion": "N 95%"}, {"frequency_cm-1": 423, "symmetry": "Bg", "allowed_in": "Raman", "gruneisen_parameter": 0.64, "slope_cm-1_per_GPa": 4.6, "kinetic_energy_and_motion": "N 96%"}, {"frequency_cm-1": 424, "symmetry": "Ag", "allowed_in": "Raman", "gruneisen_parameter": 0.63, "slope_cm-1_per_GPa": 4.5, "kinetic_energy_and_motion": "N 96%"}, {"frequency_cm-1": 435, "symmetry": "Bu", "allowed_in": "infrared", "gruneisen_parameter": 0.91, "slope_cm-1_per_GPa": 6.8, "kinetic_energy_and_motion": "N 93%"}, {"frequency_cm-1": 442, "symmetry": "Au", "allowed_in": "infrared", "gruneisen_parameter": 0.61, "slope_cm-1_per_GPa": 4.7, "kinetic_energy_and_motion": "N 82%, W 18%"}, {"frequency_cm-1": 447, "symmetry": "Au", "allowed_in": "infrared", "gruneisen_parameter": 0.69, "slope_cm-1_per_GPa": 5.3, "kinetic_energy_and_motion": "N 96%"}, {"frequency_cm-1": 459, "symmetry": "Bg", "allowed_in": "Raman", "gruneisen_parameter": 0.81, "slope_cm-1_per_GPa": 6.3, "kinetic_energy_and_motion": "N 94%"}, {"frequency_cm-1": 467, "symmetry": "Bu", "allowed_in": "infrared", "gruneisen_parameter": 0.0, "slope_cm-1_per_GPa": 0.0, "kinetic_energy_and_motion": "N 86%"}, {"frequency_cm-1": 474, "symmetry": "Bg", "allowed_in": "Raman", "gruneisen_parameter": 0.67, "slope_cm-1_per_GPa": 5.4, "kinetic_energy_and_motion": "N 83%, W 16%"}, {"frequency_cm-1": 493, "symmetry": "Ag", "allowed_in": "Raman", "gruneisen_parameter": 1.1, "slope_cm-1_per_GPa": 9.3, "kinetic_energy_and_motion": "N 92%"}, {"frequency_cm-1": 523, "symmetry": "Au", "allowed_in": "infrared", "gruneisen_parameter": -0.11, "slope_cm-1_per_GPa": -1.0, "kinetic_energy_and_motion": "N 96%"}, {"frequency_cm-1": 542, "symmetry": "Ag", "allowed_in": "Raman", "gruneisen_parameter": 0.27, "slope_cm-1_per_GPa": 2.5, "kinetic_energy_and_motion": "N 92%"}, {"frequency_cm-1": 751, "symmetry": "Bu", "allowed_in": "infrared", "gruneisen_parameter": 0.63, "slope_cm-1_per_GPa": 8.1, "kinetic_energy_and_motion": "N 90%; stretches W–N"}, {"frequency_cm-1": 761, "symmetry": "Bg", "allowed_in": "Raman", "gruneisen_parameter": 0.43, "slope_cm-1_per_GPa": 5.7, "kinetic_energy_and_motion": "N 92%; stretches W–N"}, {"frequency_cm-1": 783, "symmetry": "Bu", "allowed_in": "infrared", "gruneisen_parameter": null, "slope_cm-1_per_GPa": null, "kinetic_energy_and_motion": "N 95%; stretches W–N"}, {"frequency_cm-1": 787, "symmetry": "Ag", "allowed_in": "Raman", "gruneisen_parameter": 0.4, "slope_cm-1_per_GPa": 5.4, "kinetic_energy_and_motion": "N 93%; stretches W–N"}, {"frequency_cm-1": 793, "symmetry": "Au", "allowed_in": "infrared", "gruneisen_parameter": 0.42, "slope_cm-1_per_GPa": 5.7, "kinetic_energy_and_motion": "N 93%; stretches W–N"}, {"frequency_cm-1": 796, "symmetry": "Ag", "allowed_in": "Raman", "gruneisen_parameter": 0.37, "slope_cm-1_per_GPa": 5.0, "kinetic_energy_and_motion": "N 94%; stretches W–N"}, {"frequency_cm-1": 874, "symmetry": "Bg", "allowed_in": "Raman", "gruneisen_parameter": 0.37, "slope_cm-1_per_GPa": 5.5, "kinetic_energy_and_motion": "N 91%; stretches W–N"}, {"frequency_cm-1": 908, "symmetry": "Au", "allowed_in": "infrared", "gruneisen_parameter": 0.24, "slope_cm-1_per_GPa": 3.8, "kinetic_energy_and_motion": "N 93%; stretches W–N"}, {"frequency_cm-1": 990, "symmetry": "Bu", "allowed_in": "infrared", "gruneisen_parameter": 0.28, "slope_cm-1_per_GPa": 4.8, "kinetic_energy_and_motion": "N 96%; stretches W–N"}, {"frequency_cm-1": 994, "symmetry": "Ag", "allowed_in": "Raman", "gruneisen_parameter": 0.25, "slope_cm-1_per_GPa": 4.2, "kinetic_energy_and_motion": "N 97%; stretches W–N"}, {"frequency_cm-1": 1046, "symmetry": "Au", "allowed_in": "infrared", "gruneisen_parameter": null, "slope_cm-1_per_GPa": null, "kinetic_energy_and_motion": "N 100%; stretches W–N"}, {"frequency_cm-1": 1048, "symmetry": "Bg", "allowed_in": "Raman", "gruneisen_parameter": null, "slope_cm-1_per_GPa": null, "kinetic_energy_and_motion": "N 100%; stretches W–N"}], "bulk_modulus_GPa": 58, "percent_change_of_axes_for_1_percent_of_volume": {"a": 0.36, "b": 0.54, "c": 0.31}}, "ground_state": {"method": "r²SCAN", "program": "dft", "energy_above_hull_meV_per_atom": 14, "magnetic_order": "none"}, "notes_on_the_results": {"notes": ["The lines at 89, 169, 234, 783, 1046 and 1048 cm⁻¹ move too unevenly on the two sides to have a single slope. Squeezing and stretching give Grüneisen parameters of −1.59 and −3.50 at 89 cm⁻¹; −0.14 and −1.14 at 169 cm⁻¹; 1.66 and 0.93 at 234 cm⁻¹; 0.11 and 0.37 at 783 cm⁻¹; −0.06 and 0.12 at 1046 cm⁻¹; −0.05 and 0.13 at 1048 cm⁻¹. Any other figure for such a line is the mean of the two sides', and counts as no value.", "A separate calculation of its harmonic spectrum, by frozen waves, found no imaginary mode at its own wavevectors.", "The remaining notes are on the crystal's structure and ground state.", "The crystal lies 14 meV per atom above another structure of this formula, one from our own calculations in space group Pnma."]}, "run_times": {"this_property": ["r²SCAN relaxation in a fixed cell, 9 runs (20 atoms, 120 k-points): from 10 s (4 steps) to 24 s (5 steps) on 16 vCPUs, summing to 2.8 min.", "r²SCAN DFPT Γ-point phonons with their ground state, 3 runs (20 atoms, 48 k-points): 38 to 56 s each on 16 vCPUs (AMD EPYC), summing to 2.2 min.", "Together these used 81 vCPU-minutes."]}}